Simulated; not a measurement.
{"formula": "MnTaVO6", "space_group": "P-31c", "property": "relaxed structure and formation energy", "method": {"name": "r²SCAN+U (U = 1.7 eV on Mn and 1 eV on V)", "program": "dft", "known_error": "On oxides and halides with a U in our tests, it missed measured formation enthalpies by 0.03 eV per atom and volumes by 1% on average. Its competing phases and elements may have used any of our builds. Put on one zero, their energies agreed within 0.13 meV per atom in nine of ten, but about one magnetic run in fifty ended in another state."}, "notes": ["A learned potential took the relaxation's first steps, and DFT finished it. No distortion of lower symmetry was looked for, except any that an order of spins or orbitals brings, so the crystal may be unstable against one.", "The values with spin–orbit coupling rest on a further run, with no atom moved and the spins started along c. All the others leave it out.", "The hull is built from a list of measured and predicted phases of these elements, in the same method. Most of those were relaxed by a learned potential and then loosely by DFT, which in a few left the potential's cell as it was.", "The energies of the metals with a U, and of O₂, F₂ and Cl₂, each have a shift that is fitted to measured formation enthalpies.", "The formation energy is relative to Mn's fitted energy, bcc Ta, V's fitted energy and O₂'s fitted energy.", "Our list of phases has no other structure of this formula, so none was compared.", "In our tests on oxides of divalent Mn or Ni, the gap in r²SCAN with a U was mostly too narrow, by up to 1.8 eV.", "r²SCAN+U can choose the wrong magnetic order, or give one to a crystal that really has none."], "caution": "Some of these results are doubtful; see the notes after them.", "structure": {"cell": {"a": 5.039, "c": 9.114}, "sites": [["Mn", "2b", 0, 0, 0], ["Ta", "2c", "1/3", "2/3", 0.25], ["V", "2d", "2/3", "1/3", 0.25], ["O", "12i", 0.0147, 0.3644, 0.6356]], "relaxed_in": "r²SCAN+U (U = 1.7 eV on Mn and 1 eV on V)", "before_relaxation": {"source": "a calculated one from the Alexandria database", "space_group": "P-31c", "cell": {"a": 5.106, "c": 9.325}, "sites": [["Mn", "2b", 0, 0, 0], ["Ta", "2c", "1/3", "2/3", 0.25], ["V", "2d", "2/3", "1/3", 0.25], ["O", "12i", 0.0132, 0.3647, 0.6367]]}}, "values": {"formation_energy_eV_per_atom": -2.585, "energy_above_hull_meV_per_atom": 89, "band_gap_eV": 1.29, "gap_is_direct": true, "least_direct_gap_eV": 1.29, "density_g_per_cm3": 6.34, "volume_Å3_per_atom": 11.13, "magnetic_order": "antiferromagnetic", "kind_of_order_is_decided_in_this_method": true, "net_moment_μB_per_formula_unit": 0.0, "formation_energy_with_spin_orbit_eV_per_atom": -2.583, "band_gap_with_spin_orbit_eV": 1.28, "dimensions_of_bonding": 3, "is_polar": false, "nearest_neighbours_Å": {"V–O": 1.88, "Ta–O": 1.98, "Mn–O": 2.18}, "neighbours": {"Mn": "6 O at 2.18 Å [MnO₆ octahedron]", "Ta": "6 O at 1.98 Å [TaO₆ octahedron, angles 80 to 95°]", "V": "6 O at 1.88 Å [VO₆ octahedron, angles 85 to 92°]", "O": "1 V at 1.88 Å, 1 Ta at 1.98 Å and 1 Mn at 2.18 Å"}, "shortest_distances_of_other_pairs_Å": {"Ta–V": 2.91, "Mn–Ta": 3.7, "Mn–V": 3.7}, "lowest_mixture_of_other_formulas": [{"formula": "Mn2V2O7", "space_group": "C2/m", "share_of_atoms": 0.407, "formation_energy_eV_per_atom": -2.33}, {"formula": "MnTa2O6", "space_group": "Pbcn", "share_of_atoms": 0.333, "formation_energy_eV_per_atom": -3.002, "structure_is_from": "the Materials Project"}, {"formula": "TaVO5", "space_group": "Pnma", "share_of_atoms": 0.259, "formation_energy_eV_per_atom": -2.794, "structure_is_from": "the Materials Project"}], "energy_above_that_mixture_meV_per_atom": 89}, "notes_on_the_results": {"notes": ["Through its 6 O, Mn shares corners with 6 Ta and 6 V. Through its 6 O, Ta shares edges with 3 V, and corners with 6 Mn. Through its 6 O, V shares edges with 3 Ta, and corners with 6 Mn.", "In rougher runs, whose k-points may differ, another magnetic order lies only 1.7 meV per Mn above the one that is given, and has a gap in r²SCAN+U that is about 0.3 eV narrower.", "Occupations of the d shells' natural orbitals, out of 1 for each spin, with U = 1.7 eV on Mn and 1 eV on V: Mn, majority 0.99 × 3, 0.95 × 2 and minority 0.09 × 2, 0.03, 0.02 × 2; V, 0.38 × 2, 0.27 × 2, 0.26 in both spins.", "The band gap is direct, at a point near k = (0.48, 0.05, 0.32). The valence bands are as high at M, to within 0.01 eV. The conduction bands are as low at L, to within 0.01 eV. Here k is in the reciprocal axes of the conventional cell."]}, "run_times": {"relaxation_and_ground_state": ["The learned potential PET-OMat, first guess at the structure, which DFT may not use (18 atoms): 13 s on 4 vCPUs (AMD EPYC).", "r²SCAN+U single point, 2 runs (18 atoms, spin-polarised): 12 s (48 k-points) and 15 s (144 k-points, light settings) on 4 vCPUs (AMD EPYC).", "r²SCAN+U single point, 9 runs (spin-polarised): from 10 s (18 atoms, 256 k-points) to 70 s (72 atoms, 48 k-points, light settings) on 16 vCPUs (AMD EPYC), summing to 3.5 min.", "r²SCAN+U relaxation (18 atoms, 144 k-points, spin-polarised, 6 steps): 17 s on 16 vCPUs (AMD EPYC).", "r²SCAN+U single point with band energies, 2 runs (18 atoms, 256 k-points, spin-polarised): 18 s (bands at 44 k-points) and 20 s (bands at 72 k-points) on 16 vCPUs (AMD EPYC).", "r²SCAN+U single point with band energies (18 atoms, 48 k-points, bands at 13 k-points, spin-polarised): 15 s on 4 vCPUs (AMD EPYC).", "r²SCAN+U+SOC single point with band energies (18 atoms, 48 k-points, bands at 13 k-points): 15 s on 16 vCPUs (AMD EPYC).", "Together these used 78 vCPU-minutes."]}}